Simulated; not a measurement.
{"material": "TaPd₂ on AlAs(001)", "family": "metallic compounds on III–V and II–VI semiconductors", "design": {"semiconductor": "AlAs", "face": "(001)", "contact": "TaPd2"}, "name": "TaPd₂ on AlAs(001)", "semiconductor": "AlAs", "semiconductor_face": "(001)", "contact": "TaPd2", "contact_structure": "relaxed from COD 1523675", "contact_space_group": "Immm", "spin": "none, so any magnetic order is left out", "terminating_element": null, "segregated_element": null, "method": "Periodic cells of alternating semiconductor and contact, each with two interfaces and its own orientation of the contact, which takes the strain. The learned potential PET-MAD chose each cell's endings and arrangement. Our DFT code then relaxed all but the semiconductor's middle in r²SCAN (PAW, 480 eV). A barrier joins r²SCAN's Fermi level to the bulk's HSE06 band edges through the electrostatic potential in that middle, with spin–orbit coupling in the valence edge. It and the interface energy are means of the cell's two interfaces. The interface energy is against the bulk semiconductor and the strained contact, whose strain energy is the learned potential's, at the chemical potentials given, which are in the middle of any range that is left free, and against the pure element for any added atoms. That with no reservoir has each cell at the potentials that favour it least, of those that the two crystals allow. A relaxation has settled once its forces are under 0.12 eV/Å and the next step promises under 0.03 eV, or once they are under 0.35 eV/Å and two steps have gained under 0.03 eV.", "check_against_measurements": {"summary": "This method failed its comparison with measurements on such contacts. Against 47 published barriers of cleanly laid contacts on III–V crystals, nearly all pure metals and two on an antimony-covered face, it was 0.30 eV off (root mean square), and 0.19 eV too low on average. The difference between two contacts on one crystal was 0.22 eV off, which is worse than the 0.17 eV of predicting none, though the difference between two semiconductors under one metal did beat that. These compounds, the ordered alloys and interface energies are unchecked. So these values are this method's, and aren't known to be a real contact's.", "properties": {}}, "notes": ["arsenic's chemical potential is against its layers as r²SCAN relaxed them, which lie much further apart than in grey arsenic", "every interface is clean and at 0 K; the search lets the outer 3 to 4 Å of each crystal mix, which for a reactive metal can take up most or all of the contact, as that may be only 11 Å thick", "the search is short and can miss the lowest arrangement, and the barriers have no image lowering or band bending", "the k-mesh is shifted to leave out the zone's centre, so states at a band's very edge aren't sampled; a negative barrier means that the Fermi level lies in the band, and its size is rough", "VASP supplied the band edges' small steps from the k-mesh to the true extrema, and the spin–orbit shift"], "caution": "Some of these results are doubtful; see the notes after them.", "electron_barrier_eV": 0.77, "hole_barrier_eV": 1.22, "hse06_band_gap_eV": 1.99, "interface_energy_J_per_m2": 0.62, "interface_energy_with_no_reservoir_J_per_m2": 1.41, "values_are": "means over the cells", "cells_without_a_result": 0, "barrier_standard_error_eV": 0.09, "barrier_standard_error_is": "from these cells' scatter", "chemical_potentials_against_the_elements_eV": {"Al": -0.63, "As": -0.63, "Ta": -0.7, "Pd": -0.35}, "cells": [{"contact_face": "(001)", "contact_strains_percent": [-1.2, -1.5], "area_angstrom2": 64.4, "formula": "Al36As28Pd48Ta18", "electron_barrier_eV": 0.67, "hole_barrier_eV": 1.32, "interface_energy_J_per_m2": 0.49, "rough_electron_barriers_at_the_semiconductors_upper_and_lower_faces_from_the_field_in_its_middle_eV": [0.58, 0.77], "depth_of_the_deepest_atom_whose_bonding_differs_from_the_bulks_angstrom": 4.1, "k_mesh": [6, 2, 1], "largest_force_eV_per_angstrom": 0.081, "relaxation_settled": true, "thickest_mixed_layer_angstrom": 1.5, "contact_atoms": 66, "contact_atoms_over_3.6_angstrom_from_the_semiconductors": 41, "structure_from_the_learned_potential": {"lattice_angstrom": [[4.014, 4.014, 0.0], [-8.028, 8.028, 0.0], [-1.878, 1.914, 37.177]], "species": ["Ta", "Ta", "Ta", "Ta", "Ta", "Ta", "Pd", "Pd", "Pd", "Pd", "Pd", "Pd", "Al", "Pd", "Pd", "Pd", "Pd", "Pd", "Al", "Al", "Al", "Al", "Al", "Pd", "As", "As", "As", "As", "Al", "Al", "Al", "Al", "As", "As", "As", "As", "Al", "Al", "Al", "Al", "As", "As", "As", "As", "Al", "Al", "Al", "Al", "As", "As", "As", "As", "Al", "Al", "Al", "Al", "As", "As", "As", "As", "Al", "Al", "Al", "Al", "As", "As", "As", "As", "Al", "Al", "Al", "Al", "As", "As", "As", "As", "Al", "Al", "Al", "Al", "Al", "Al", "Pd", "Pd", "Pd", "Pd", "Pd", "Pd", "Pd", "Pd", "Pd", "Pd", "Pd", "Pd", "Ta", "Ta", "Ta", "Ta", "Ta", "Ta", "Pd", "Pd", "Pd", "Pd", "Pd", "Pd", "Pd", "Pd", "Pd", "Pd", "Pd", "Pd", "Ta", "Ta", "Ta", "Ta", "Ta", "Ta", "Pd", "Pd", "Pd", "Pd", "Pd", "Pd", "Pd", "Pd", "Pd", "Pd", "Pd", "Pd"], "cartesian_positions_angstrom": [[0.547, 1.413, -14.439], [2.559, 3.424, -14.331], [-0.121, 6.099, -14.294], [-2.822, 8.787, -14.265], [-4.821, 6.779, -14.268], [-2.116, 4.085, -14.279], [-0.482, 8.436, -12.943], [-2.459, 6.443, -12.915], [0.278, 3.702, -12.901], [2.267, 5.704, -12.872], [-3.161, 11.166, -12.857], [-5.232, 9.15, -12.837], [0.46, 1.478, -11.573], [-2.166, 4.072, -11.457], [-0.13, 6.02, -11.426], [-4.734, 6.729, -11.337], [-2.803, 8.735, -11.276], [2.691, 3.517, -11.059], [-0.416, 8.351, -10.439], [-5.106, 9.202, -10.303], [-2.994, 10.96, -10.299], [-2.388, 6.273, -10.212], [2.03, 5.945, -10.122], [0.079, 3.438, -10.04], [-2.064, 4.172, -8.65], [-2.104, 8.126, -8.577], [2.106, 4.065, -8.562], [-5.995, 8.039, -8.371], [0.014, 4.016, -7.222], [-0.037, 7.978, -7.152], [-0.007, 0.055, -7.029], [-3.995, 7.972, -7.009], [-0.015, 2.074, -5.688], [-0.001, 5.992, -5.73], [-4.0, 5.948, -5.676], [-4.012, 10.036, -5.677], [-2.007, 10.034, -4.257], [2.007, 2.007, -4.257], [-2.007, 2.007, -4.257], [-2.007, 6.021, -4.257], [-6.021, 8.028, -2.838], [2.007, 4.014, -2.838], [-2.007, 4.014, -2.838], [-2.007, 8.028, -2.838], [0.0, 8.028, -1.419], [-4.014, 8.028, -1.419], [0.0, 0.0, -1.419], [0.0, 4.014, -1.419], [-4.014, 6.021, 0.0], [-4.014, 10.034, 0.0], [0.0, 2.007, 0.0], [0.0, 6.021, 0.0], [-2.007, 2.007, 1.419], [-2.007, 6.021, 1.419], [-2.007, 10.034, 1.419], [2.007, 2.007, 1.419], [-2.007, 4.014, 2.838], [-2.007, 8.028, 2.838], [-6.021, 8.028, 2.838], [2.007, 4.014, 2.838], [0.0, 0.0, 4.257], [0.0, 4.014, 4.257], [-4.014, 4.014, 4.257], [-4.014, 8.028, 4.257], [-0.001, 2.006, 5.684], [-0.059, 6.036, 5.69], [-4.014, 6.02, 5.716], [-3.957, 10.017, 5.691], [2.05, 1.999, 7.039], [-2.053, 2.019, 7.037], [-5.988, 6.037, 7.164], [-2.041, 6.005, 7.166], [2.004, 4.016, 8.412], [-6.062, 8.1, 8.591], [-1.949, 3.94, 8.588], [-1.989, 8.029, 8.647], [0.197, 7.775, 10.195], [-4.192, 8.272, 10.195], [0.94, 3.069, 10.389], [-1.688, 5.688, 10.432], [-0.922, 0.934, 10.384], [-2.311, 10.357, 10.429], [-1.356, 3.311, 11.233], [-2.0, 8.021, 11.379], [-6.658, 8.719, 11.233], [-4.643, 10.637, 11.37], [0.644, 5.409, 11.37], [-4.006, 6.016, 11.427], [-3.66, 3.68, 12.938], [1.013, 3.016, 12.916], [-4.354, 8.347, 12.936], [3.012, 4.999, 12.915], [-1.665, 5.657, 12.968], [-6.347, 6.368, 12.967], [-2.003, 8.018, 14.33], [-6.686, 8.693, 14.32], [-4.686, 10.698, 14.328], [-1.334, 3.328, 14.323], [-4.01, 6.011, 14.353], [0.681, 5.338, 14.331], [-3.673, 3.668, 15.749], [-0.995, 0.993, 15.743], [-6.356, 6.351, 15.756], [-1.663, 5.676, 15.758], [1.008, 3.002, 15.743], [-4.346, 8.358, 15.746], [0.68, 5.341, 17.193], [-4.679, 10.696, 17.191], [-2.003, 8.022, 17.19], [-1.33, 3.334, 17.185], [-6.683, 8.69, 17.19], [-4.01, 6.015, 17.193], [1.012, 2.996, 18.604], [-4.346, 8.352, 18.604], [-1.67, 5.678, 18.6], [-0.995, 0.987, 18.603], [-6.352, 6.347, 18.605], [-3.679, 3.671, 18.603], [0.678, 5.341, 20.02], [-4.67, 10.685, 20.02], [-2.013, 8.029, 20.015], [-1.331, 3.333, 19.994], [-6.679, 8.683, 20.022], [-4.016, 6.02, 20.019], [1.025, 2.992, 21.462], [-4.347, 8.357, 21.484], [-1.67, 5.692, 21.445], [-0.987, 0.976, 21.458], [-6.353, 6.35, 21.476], [-3.686, 3.679, 21.458]]}, "structure_relaxed_in_r2scan": {"lattice_angstrom": [[4.014, 4.014, 0.0], [-8.028, 8.028, 0.0], [-1.874, 1.923, 37.201]], "species": ["Ta", "Ta", "Ta", "Ta", "Ta", "Ta", "Pd", "Pd", "Pd", "Pd", "Pd", "Pd", "Al", "Pd", "Pd", "Pd", "Pd", "Pd", "Al", "Al", "Al", "Al", "Al", "Pd", "As", "As", "As", "As", "Al", "Al", "Al", "Al", "As", "As", "As", "As", "Al", "Al", "Al", "Al", "As", "As", "As", "As", "Al", "Al", "Al", "Al", "As", "As", "As", "As", "Al", "Al", "Al", "Al", "As", "As", "As", "As", "Al", "Al", "Al", "Al", "As", "As", "As", "As", "Al", "Al", "Al", "Al", "As", "As", "As", "As", "Al", "Al", "Al", "Al", "Al", "Al", "Pd", "Pd", "Pd", "Pd", "Pd", "Pd", "Pd", "Pd", "Pd", "Pd", "Pd", "Pd", "Ta", "Ta", "Ta", "Ta", "Ta", "Ta", "Pd", "Pd", "Pd", "Pd", "Pd", "Pd", "Pd", "Pd", "Pd", "Pd", "Pd", "Pd", "Ta", "Ta", "Ta", "Ta", "Ta", "Ta", "Pd", "Pd", "Pd", "Pd", "Pd", "Pd", "Pd", "Pd", "Pd", "Pd", "Pd", "Pd"], "cartesian_positions_angstrom": [[0.545, 1.405, -14.455], [2.545, 3.424, -14.386], [-0.124, 6.096, -14.292], [-2.816, 8.778, -14.275], [-4.835, 6.794, -14.238], [-2.101, 4.064, -14.271], [-0.479, 8.434, -12.939], [-2.448, 6.43, -12.9], [0.306, 3.679, -12.898], [2.295, 5.667, -12.872], [-3.196, 11.203, -12.844], [-5.266, 9.206, -12.824], [0.457, 1.517, -11.547], [-2.158, 4.055, -11.476], [-0.113, 6.016, -11.402], [-4.73, 6.74, -11.33], [-2.81, 8.739, -11.335], [2.693, 3.531, -10.996], [-0.429, 8.362, -10.463], [-5.094, 9.182, -10.31], [-2.991, 10.952, -10.312], [-2.365, 6.256, -10.226], [2.024, 5.963, -10.098], [0.061, 3.465, -9.997], [-2.092, 4.177, -8.604], [-2.055, 8.066, -8.548], [2.076, 4.119, -8.503], [-6.003, 8.029, -8.374], [-0.009, 4.013, -7.211], [-0.031, 7.964, -7.116], [-0.006, 0.064, -7.035], [-3.991, 7.974, -7.038], [-0.013, 2.072, -5.668], [-0.003, 5.978, -5.691], [-4.004, 5.961, -5.666], [-4.01, 10.035, -5.682], [-2.007, 10.034, -4.257], [2.007, 2.007, -4.257], [-2.007, 2.007, -4.257], [-2.007, 6.021, -4.257], [-6.021, 8.028, -2.838], [2.007, 4.014, -2.838], [-2.007, 4.014, -2.838], [-2.007, 8.028, -2.838], [0.0, 8.028, -1.419], [-4.014, 8.028, -1.419], [0.0, 0.0, -1.419], [0.0, 4.014, -1.419], [-4.014, 6.021, 0.0], [-4.014, 10.034, 0.0], [0.0, 2.007, 0.0], [0.0, 6.021, 0.0], [-2.007, 2.007, 1.419], [-2.007, 6.021, 1.419], [-2.007, 10.034, 1.419], [2.007, 2.007, 1.419], [-2.007, 4.014, 2.838], [-2.007, 8.028, 2.838], [-6.021, 8.028, 2.838], [2.007, 4.014, 2.838], [0.0, 0.0, 4.257], [0.0, 4.014, 4.257], [-4.014, 4.014, 4.257], [-4.014, 8.028, 4.257], [0.001, 2.006, 5.691], [-0.051, 6.036, 5.681], [-4.014, 6.021, 5.664], [-3.962, 10.019, 5.681], [2.053, 1.991, 7.063], [-2.051, 2.02, 7.063], [-5.969, 6.011, 7.134], [-2.058, 6.029, 7.133], [2.011, 4.012, 8.416], [-5.988, 8.039, 8.534], [-2.031, 3.999, 8.531], [-2.001, 8.027, 8.612], [0.198, 7.748, 10.201], [-4.198, 8.292, 10.198], [0.949, 3.068, 10.418], [-1.663, 5.666, 10.439], [-0.937, 0.933, 10.419], [-2.339, 10.373, 10.437], [-1.357, 3.311, 11.26], [-2.001, 8.019, 11.389], [-6.658, 8.715, 11.256], [-4.652, 10.629, 11.346], [0.65, 5.411, 11.347], [-4.008, 6.013, 11.359], [-3.661, 3.682, 12.915], [1.01, 3.02, 12.92], [-4.354, 8.342, 12.912], [3.015, 4.99, 12.92], [-1.67, 5.653, 12.947], [-6.346, 6.372, 12.945], [-2.002, 8.019, 14.329], [-6.672, 8.682, 14.324], [-4.688, 10.7, 14.321], [-1.345, 3.343, 14.327], [-4.008, 6.012, 14.343], [0.685, 5.338, 14.326], [-3.669, 3.671, 15.741], [-0.997, 0.989, 15.727], [-6.354, 6.352, 15.746], [-1.665, 5.675, 15.751], [1.012, 3.002, 15.726], [-4.351, 8.355, 15.735], [0.683, 5.338, 17.193], [-4.682, 10.694, 17.19], [-2.006, 8.023, 17.188], [-1.327, 3.329, 17.185], [-6.686, 8.69, 17.19], [-4.014, 6.018, 17.193], [1.016, 2.994, 18.605], [-4.347, 8.356, 18.61], [-1.669, 5.68, 18.602], [-0.99, 0.986, 18.607], [-6.354, 6.351, 18.609], [-3.68, 3.675, 18.601], [0.682, 5.336, 20.023], [-4.67, 10.681, 20.028], [-2.017, 8.035, 20.021], [-1.328, 3.333, 20.0], [-6.676, 8.685, 20.029], [-4.02, 6.025, 20.023], [1.027, 2.983, 21.484], [-4.346, 8.358, 21.517], [-1.678, 5.696, 21.453], [-0.979, 0.976, 21.475], [-6.353, 6.353, 21.501], [-3.691, 3.682, 21.46]]}}, {"contact_face": "(011)", "contact_strains_percent": [3.8, -3.2], "area_angstrom2": 80.6, "formula": "Al42As35Pd49Ta18", "electron_barrier_eV": 0.96, "hole_barrier_eV": 1.03, "interface_energy_J_per_m2": 0.47, "rough_electron_barriers_at_the_semiconductors_upper_and_lower_faces_from_the_field_in_its_middle_eV": [1.05, 0.86], "depth_of_the_deepest_atom_whose_bonding_differs_from_the_bulks_angstrom": 4.1, "k_mesh": [4, 4, 1], "largest_force_eV_per_angstrom": 0.076, "relaxation_settled": true, "thickest_mixed_layer_angstrom": 1.6, "contact_atoms": 67, "contact_atoms_over_3.6_angstrom_from_the_semiconductors": 30, "structure_from_the_learned_potential": {"lattice_angstrom": [[4.014, 8.028, 0.0], [-8.028, 4.014, 0.0], [1.513, -0.554, 33.7]], "species": ["Ta", "Ta", "Ta", "Ta", "Ta", "Ta", "Pd", "Pd", "Pd", "Pd", "Pd", "Pd", "Pd", "Pd", "Pd", "Pd", "Pd", "Pd", "Al", "Al", "Al", "Al", "Al", "Al", "As", "As", "As", "As", "As", "Al", "Al", "Al", "Al", "Al", "As", "As", "As", "As", "As", "Al", "Al", "Al", "Al", "Al", "As", "As", "As", "As", "As", "Al", "Al", "Al", "Al", "Al", "As", "As", "As", "As", "As", "Al", "Al", "Al", "Al", "Al", "As", "As", "As", "As", "As", "Al", "Al", "Al", "Al", "Al", "As", "As", "As", "As", "As", "Al", "Al", "Al", "Al", "Al", "As", "As", "As", "As", "As", "Pd", "Al", "Al", "Al", "Al", "Al", "Al", "Pd", "Pd", "Pd", "Pd", "Pd", "Pd", "Pd", "Pd", "Pd", "Pd", "Pd", "Pd", "Ta", "Ta", "Ta", "Ta", "Ta", "Ta", "Pd", "Pd", "Pd", "Pd", "Pd", "Pd", "Pd", "Pd", "Pd", "Pd", "Pd", "Pd", "Ta", "Ta", "Ta", "Ta", "Ta", "Ta", "Pd", "Pd", "Pd", "Pd", "Pd", "Pd", "Pd", "Pd", "Pd", "Pd", "Pd", "Pd"], "cartesian_positions_angstrom": [[1.01, 8.189, -13.364], [-1.705, 2.842, -13.344], [-6.367, 3.501, -13.333], [-5.027, 6.191, -13.332], [-0.344, 5.517, -13.339], [-3.67, 8.869, -13.345], [-1.476, 7.768, -12.276], [1.899, 4.438, -12.268], [0.508, 1.738, -12.257], [-2.806, 5.132, -12.256], [-4.225, 2.35, -12.237], [3.233, 7.024, -12.226], [0.743, 6.619, -11.006], [-3.873, 7.358, -11.005], [-0.544, 3.972, -11.005], [-5.24, 4.617, -10.965], [-1.928, 1.259, -10.92], [-2.616, 9.96, -10.561], [-2.966, 3.448, -10.448], [-6.246, 6.776, -10.39], [-0.28, 8.792, -10.324], [-7.72, 4.209, -10.343], [-1.665, 6.141, -10.193], [-5.133, 9.559, -10.141], [1.98, 7.814, -8.779], [-2.103, 8.127, -8.679], [-5.997, 3.78, -8.617], [-1.953, 4.299, -8.428], [-5.97, 8.026, -8.356], [3.997, 7.991, -7.201], [0.011, 8.029, -7.192], [-4.014, 4.021, -7.106], [0.016, 4.023, -7.02], [-3.97, 8.005, -7.011], [0.009, 10.017, -5.724], [-4.011, 5.992, -5.652], [-4.012, 10.053, -5.684], [-0.009, 1.957, -5.714], [-0.005, 6.068, -5.685], [2.007, 6.021, -4.257], [-2.007, 2.007, -4.257], [-2.007, 6.021, -4.257], [-2.007, 10.034, -4.257], [-6.021, 6.021, -4.257], [2.007, 8.028, -2.838], [-2.007, 4.014, -2.838], [-2.007, 8.028, -2.838], [-6.021, 4.014, -2.838], [2.007, 4.014, -2.838], [-4.014, 8.028, -1.419], [4.014, 8.028, -1.419], [0.0, 4.014, -1.419], [0.0, 8.028, -1.419], [-4.014, 4.014, -1.419], [-4.014, 10.034, 0.0], [0.0, 2.007, 0.0], [0.0, 6.021, 0.0], [-4.014, 2.007, 0.0], [-4.014, 6.021, 0.0], [-2.007, 6.021, 1.419], [-2.007, 10.034, 1.419], [-6.021, 6.021, 1.419], [2.007, 6.021, 1.419], [-2.007, 2.007, 1.419], [-2.007, 8.028, 2.838], [-6.021, 4.014, 2.838], [2.007, 4.014, 2.838], [2.007, 8.028, 2.838], [-2.007, 4.014, 2.838], [0.0, 4.014, 4.257], [0.0, 8.028, 4.257], [-4.014, 4.014, 4.257], [-4.014, 8.028, 4.257], [0.0, 0.0, 4.257], [0.039, 5.997, 5.706], [-4.038, 2.019, 5.647], [-3.974, 6.028, 5.705], [-4.05, 10.031, 5.686], [-0.015, 2.014, 5.703], [-2.03, 10.039, 7.061], [-6.011, 6.062, 7.088], [2.021, 5.985, 7.201], [-1.95, 6.002, 7.134], [-2.059, 2.14, 7.081], [-1.708, 8.042, 8.504], [1.548, 8.162, 8.492], [-6.005, 4.027, 8.484], [-5.838, 7.948, 8.69], [-2.058, 4.069, 8.643], [-4.289, 10.965, 8.941], [-4.174, 4.343, 10.218], [-0.902, 0.94, 10.384], [0.288, 3.783, 10.266], [1.709, 6.367, 10.46], [-3.048, 7.152, 10.406], [-1.712, 9.678, 10.441], [0.637, 8.59, 11.027], [-1.993, 3.171, 11.038], [-6.643, 3.906, 11.011], [-4.075, 9.28, 11.225], [-5.35, 6.572, 10.973], [-0.703, 5.939, 11.094], [-4.438, 2.786, 12.296], [0.254, 2.12, 12.288], [-3.134, 5.431, 12.287], [2.901, 7.505, 12.405], [1.505, 4.726, 12.367], [-1.809, 8.126, 12.415], [0.423, 7.017, 13.434], [-2.252, 1.682, 13.421], [-2.892, 10.397, 13.453], [-5.599, 5.008, 13.403], [-4.279, 7.639, 13.46], [-0.935, 4.323, 13.433], [-2.014, 6.51, 14.613], [-6.702, 7.201, 14.626], [-3.351, 3.891, 14.598], [-8.001, 4.593, 14.624], [-0.634, 9.263, 14.613], [-5.333, 9.877, 14.6], [0.222, 5.442, 15.736], [-4.477, 6.108, 15.766], [-1.136, 2.78, 15.754], [-5.8, 3.451, 15.758], [1.566, 8.113, 15.734], [-3.113, 8.778, 15.725], [-5.558, 8.334, 16.894], [-2.223, 4.985, 16.907], [-6.901, 5.654, 16.917], [-3.551, 2.312, 16.897], [-4.218, 10.998, 16.875], [-0.874, 7.658, 16.875], [-3.308, 7.217, 18.055], [0.034, 3.863, 18.05], [-4.644, 4.524, 18.074], [-1.294, 1.18, 18.046], [-1.965, 9.877, 18.042], [1.377, 6.538, 18.044], [-1.09, 6.1, 19.158], [-5.78, 6.765, 19.186], [-2.433, 3.409, 19.204], [-7.114, 4.073, 19.194], [0.258, 8.774, 19.161], [-4.427, 9.452, 19.166]]}, "structure_relaxed_in_r2scan": {"lattice_angstrom": [[4.014, 8.028, 0.0], [-8.028, 4.014, 0.0], [1.503, -0.533, 33.707]], "species": ["Ta", "Ta", "Ta", "Ta", "Ta", "Ta", "Pd", "Pd", "Pd", "Pd", "Pd", "Pd", "Pd", "Pd", "Pd", "Pd", "Pd", "Pd", "Al", "Al", "Al", "Al", "Al", "Al", "As", "As", "As", "As", "As", "Al", "Al", "Al", "Al", "Al", "As", "As", "As", "As", "As", "Al", "Al", "Al", "Al", "Al", "As", "As", "As", "As", "As", "Al", "Al", "Al", "Al", "Al", "As", "As", "As", "As", "As", "Al", "Al", "Al", "Al", "Al", "As", "As", "As", "As", "As", "Al", "Al", "Al", "Al", "Al", "As", "As", "As", "As", "As", "Al", "Al", "Al", "Al", "Al", "As", "As", "As", "As", "As", "Pd", "Al", "Al", "Al", "Al", "Al", "Al", "Pd", "Pd", "Pd", "Pd", "Pd", "Pd", "Pd", "Pd", "Pd", "Pd", "Pd", "Pd", "Ta", "Ta", "Ta", "Ta", "Ta", "Ta", "Pd", "Pd", "Pd", "Pd", "Pd", "Pd", "Pd", "Pd", "Pd", "Pd", "Pd", "Pd", "Ta", "Ta", "Ta", "Ta", "Ta", "Ta", "Pd", "Pd", "Pd", "Pd", "Pd", "Pd", "Pd", "Pd", "Pd", "Pd", "Pd", "Pd"], "cartesian_positions_angstrom": [[0.99, 8.182, -13.346], [-1.698, 2.826, -13.335], [-6.376, 3.49, -13.323], [-5.02, 6.178, -13.315], [-0.346, 5.526, -13.321], [-3.683, 8.855, -13.336], [-1.474, 7.765, -12.274], [1.911, 4.462, -12.278], [0.512, 1.699, -12.268], [-2.803, 5.118, -12.266], [-4.208, 2.357, -12.247], [3.224, 7.031, -12.238], [0.724, 6.62, -10.975], [-3.886, 7.356, -11.016], [-0.548, 3.963, -11.04], [-5.26, 4.617, -10.955], [-1.932, 1.264, -10.919], [-2.644, 9.949, -10.618], [-2.968, 3.46, -10.437], [-6.275, 6.803, -10.406], [-0.287, 8.812, -10.334], [-7.719, 4.203, -10.33], [-1.693, 6.12, -10.195], [-5.149, 9.558, -10.133], [1.999, 7.803, -8.756], [-2.051, 8.087, -8.651], [-5.997, 3.8, -8.57], [-1.978, 4.289, -8.393], [-5.968, 8.02, -8.346], [4.005, 7.999, -7.185], [0.029, 8.028, -7.182], [-4.018, 4.043, -7.08], [0.017, 4.026, -7.032], [-3.957, 8.012, -7.026], [0.012, 10.022, -5.712], [-4.013, 6.013, -5.636], [-4.011, 10.052, -5.678], [-0.01, 1.966, -5.703], [-0.002, 6.062, -5.675], [2.007, 6.021, -4.257], [-2.007, 2.007, -4.257], [-2.007, 6.021, -4.257], [-2.007, 10.034, -4.257], [-6.021, 6.021, -4.257], [2.007, 8.028, -2.838], [-2.007, 4.014, -2.838], [-2.007, 8.028, -2.838], [-6.021, 4.014, -2.838], [2.007, 4.014, -2.838], [-4.014, 8.028, -1.419], [4.014, 8.028, -1.419], [0.0, 4.014, -1.419], [0.0, 8.028, -1.419], [-4.014, 4.014, -1.419], [-4.014, 10.034, 0.0], [0.0, 2.007, 0.0], [0.0, 6.021, 0.0], [-4.014, 2.007, 0.0], [-4.014, 6.021, 0.0], [-2.007, 6.021, 1.419], [-2.007, 10.034, 1.419], [-6.021, 6.021, 1.419], [2.007, 6.021, 1.419], [-2.007, 2.007, 1.419], [-2.007, 8.028, 2.838], [-6.021, 4.014, 2.838], [2.007, 4.014, 2.838], [2.007, 8.028, 2.838], [-2.007, 4.014, 2.838], [0.0, 4.014, 4.257], [0.0, 8.028, 4.257], [-4.014, 4.014, 4.257], [-4.014, 8.028, 4.257], [0.0, 0.0, 4.257], [0.048, 5.996, 5.7], [-4.027, 2.009, 5.636], [-3.98, 6.026, 5.694], [-4.072, 10.041, 5.681], [-0.021, 2.008, 5.692], [-2.039, 10.043, 7.024], [-6.019, 6.032, 7.088], [2.005, 5.994, 7.24], [-1.947, 6.005, 7.122], [-2.055, 2.095, 7.1], [-1.91, 8.068, 8.465], [1.43, 8.134, 8.489], [-5.918, 3.987, 8.448], [-5.874, 7.919, 8.669], [-2.049, 4.058, 8.619], [-4.298, 11.124, 8.883], [-4.153, 4.345, 10.202], [-0.914, 0.953, 10.388], [0.291, 3.78, 10.258], [1.774, 6.387, 10.452], [-3.033, 7.128, 10.44], [-1.623, 9.65, 10.437], [0.677, 8.581, 11.059], [-1.984, 3.174, 11.035], [-6.632, 3.879, 11.002], [-4.031, 9.297, 11.159], [-5.346, 6.544, 10.972], [-0.67, 5.95, 11.087], [-4.424, 2.804, 12.305], [0.254, 2.12, 12.289], [-3.126, 5.429, 12.295], [2.917, 7.502, 12.418], [1.528, 4.737, 12.342], [-1.797, 8.131, 12.412], [0.439, 7.007, 13.427], [-2.229, 1.676, 13.409], [-2.889, 10.396, 13.431], [-5.575, 5.007, 13.386], [-4.262, 7.664, 13.432], [-0.903, 4.33, 13.409], [-2.015, 6.518, 14.611], [-6.685, 7.209, 14.608], [-3.331, 3.893, 14.598], [-7.99, 4.598, 14.633], [-0.64, 9.264, 14.615], [-5.344, 9.868, 14.612], [0.205, 5.438, 15.745], [-4.482, 6.114, 15.758], [-1.131, 2.792, 15.765], [-5.796, 3.465, 15.757], [1.562, 8.126, 15.737], [-3.124, 8.784, 15.737], [-5.564, 8.331, 16.908], [-2.228, 4.998, 16.912], [-6.899, 5.669, 16.918], [-3.545, 2.326, 16.886], [-4.209, 11.013, 16.872], [-0.869, 7.67, 16.874], [-3.309, 7.22, 18.052], [0.03, 3.862, 18.06], [-4.647, 4.533, 18.072], [-1.295, 1.181, 18.033], [-1.957, 9.884, 18.03], [1.382, 6.542, 18.026], [-1.097, 6.114, 19.161], [-5.783, 6.777, 19.198], [-2.443, 3.403, 19.196], [-7.128, 4.074, 19.188], [0.251, 8.79, 19.16], [-4.43, 9.473, 19.161]]}}, {"contact_face": "(001)", "contact_strains_percent": [0.6, -3.3], "area_angstrom2": 96.7, "formula": "Al55As48Pd75Ta27", "electron_barrier_eV": 0.87, "hole_barrier_eV": 1.12, "interface_energy_J_per_m2": 0.58, "rough_electron_barriers_at_the_semiconductors_upper_and_lower_faces_from_the_field_in_its_middle_eV": [1.06, 0.69], "depth_of_the_deepest_atom_whose_bonding_differs_from_the_bulks_angstrom": 4.2, "k_mesh": [4, 2, 1], "largest_force_eV_per_angstrom": 0.07, "relaxation_settled": true, "thickest_mixed_layer_angstrom": 1.5, "contact_atoms": 102, "contact_atoms_over_3.6_angstrom_from_the_semiconductors": 58, "structure_from_the_learned_potential": {"lattice_angstrom": [[8.028, 0.0, 0.0], [0.0, 12.041, 0.0], [1.164, 2.102, 39.508]], "species": ["Ta", "Ta", "Ta", "Ta", "Ta", "Ta", "Ta", "Ta", "Ta", "Pd", "Pd", "Pd", "Pd", "Pd", "Pd", "Pd", "Pd", "Pd", "Pd", "Pd", "Pd", "Pd", "Pd", "Pd", "Pd", "Pd", "Pd", "Al", "Al", "Al", "Al", "Al", "Al", "Pd", "Pd", "As", "As", "As", "As", "As", "As", "Al", "Al", "Al", "Al", "Al", "Al", "As", "As", "As", "As", "As", "As", "Al", "Al", "Al", "Al", "Al", "Al", "As", "As", "As", "As", "As", "As", "Al", "Al", "Al", "Al", "Al", "Al", "As", "As", "As", "As", "As", "As", "Al", "Al", "Al", "Al", "Al", "Al", "As", "As", "As", "As", "As", "As", "Al", "Al", "Al", "Al", "Al", "Al", "As", "As", "As", "As", "As", "As", "Al", "Al", "Al", "Al", "Al", "Al", "As", "As", "As", "As", "As", "As", "Al", "Al", "Al", "Al", "Al", "Al", "As", "As", "As", "As", "As", "As", "Al", "Pd", "Pd", "Pd", "Pd", "Pd", "Pd", "Al", "Pd", "Al", "Al", "Al", "Al", "Pd", "Pd", "Pd", "Al", "Pd", "Pd", "Pd", "Pd", "Pd", "Pd", "Pd", "Pd", "Pd", "Ta", "Ta", "Ta", "Ta", "Ta", "Ta", "Ta", "Ta", "Ta", "Pd", "Pd", "Pd", "Pd", "Pd", "Pd", "Pd", "Pd", "Pd", "Pd", "Pd", "Pd", "Pd", "Pd", "Pd", "Pd", "Pd", "Pd", "Ta", "Ta", "Ta", "Ta", "Ta", "Ta", "Ta", "Ta", "Ta", "Pd", "Pd", "Pd", "Pd", "Pd", "Pd", "Pd", "Pd", "Pd", "Pd", "Pd", "Pd", "Pd", "Pd", "Pd", "Pd", "Pd", "Pd"], "cartesian_positions_angstrom": [[2.035, 10.034, -14.154], [1.128, 0.663, -14.146], [2.947, 7.361, -14.144], [0.239, 3.389, -14.126], [3.837, 4.633, -14.129], [7.418, 6.053, -14.095], [6.493, 8.687, -14.061], [4.687, 1.971, -14.094], [5.609, 11.38, -14.062], [5.127, 6.624, -12.762], [1.671, 5.384, -12.757], [2.41, 2.642, -12.759], [6.982, 1.399, -12.758], [4.176, 9.378, -12.723], [-0.102, 10.692, -12.719], [6.052, 4.014, -12.725], [0.809, 8.073, -12.658], [3.266, 11.996, -12.662], [6.387, 8.632, -11.34], [7.43, 5.996, -11.343], [5.709, 11.44, -11.333], [4.681, 2.034, -11.338], [3.742, 4.578, -11.181], [0.34, 3.45, -11.188], [3.173, 7.364, -11.07], [0.923, 0.656, -11.056], [2.027, 10.017, -10.627], [4.422, 9.589, -10.125], [2.456, 2.305, -10.145], [5.306, 6.183, -10.115], [6.812, 1.836, -10.122], [1.616, 5.745, -10.138], [7.666, 10.482, -10.113], [3.81, 0.053, -9.583], [0.208, 7.973, -9.553], [2.454, 8.141, -8.81], [6.021, 4.006, -8.783], [1.582, 11.892, -8.787], [6.16, 11.992, -8.619], [5.883, 8.082, -8.607], [2.008, 4.015, -8.45], [3.983, 12.031, -7.178], [7.929, 4.056, -7.177], [4.111, 3.966, -7.175], [8.049, 8.038, -7.16], [7.988, 0.025, -6.966], [4.05, 8.007, -6.963], [4.011, 1.974, -5.722], [4.027, 5.949, -5.681], [4.004, 10.073, -5.687], [8.015, 2.078, -5.68], [8.03, 6.046, -5.72], [8.037, 10.002, -5.684], [6.021, 10.034, -4.257], [6.021, 2.007, -4.257], [6.021, 6.021, -4.257], [2.007, 10.034, -4.257], [2.007, 2.007, -4.257], [2.007, 6.021, -4.257], [6.021, 0.0, -2.838], [6.021, 4.014, -2.838], [6.021, 8.028, -2.838], [2.007, 12.041, -2.838], [2.007, 4.014, -2.838], [2.007, 8.028, -2.838], [0.0, 8.028, -1.419], [0.0, 0.0, -1.419], [0.0, 4.014, -1.419], [4.014, 8.028, -1.419], [4.014, 0.0, -1.419], [4.014, 4.014, -1.419], [0.0, 10.034, 0.0], [0.0, 2.007, 0.0], [0.0, 6.021, 0.0], [4.014, 10.034, 0.0], [4.014, 2.007, 0.0], [4.014, 6.021, 0.0], [2.007, 6.021, 1.419], [2.007, 10.034, 1.419], [2.007, 2.007, 1.419], [6.021, 6.021, 1.419], [6.021, 10.034, 1.419], [6.021, 2.007, 1.419], [2.007, 8.028, 2.838], [2.007, 0.0, 2.838], [2.007, 4.014, 2.838], [6.021, 8.028, 2.838], [6.021, 0.0, 2.838], [6.021, 4.014, 2.838], [4.014, 4.014, 4.257], [4.014, 8.028, 4.257], [4.014, 0.0, 4.257], [8.028, 4.014, 4.257], [8.028, 8.028, 4.257], [8.028, 0.0, 4.257], [4.017, 6.006, 5.688], [3.999, 10.034, 5.651], [4.022, 2.015, 5.677], [8.023, 6.008, 5.703], [8.028, 10.044, 5.681], [8.039, 2.013, 5.7], [5.994, 10.038, 7.056], [2.018, 10.054, 7.087], [6.019, 2.053, 7.105], [2.016, 5.976, 7.112], [2.033, 1.991, 7.112], [6.009, 6.01, 7.13], [5.88, 0.014, 8.448], [2.069, 8.03, 8.457], [6.032, 8.052, 8.495], [1.987, -0.003, 8.565], [2.061, 3.962, 8.582], [6.024, 4.02, 8.628], [7.884, 11.957, 9.797], [0.058, 8.044, 9.834], [4.027, 8.091, 9.94], [0.05, 3.974, 10.011], [3.988, 0.079, 10.048], [4.021, 4.044, 10.103], [7.974, 10.014, 11.259], [0.719, 6.116, 11.261], [7.347, 1.786, 11.336], [4.704, 6.228, 11.397], [4.018, 10.069, 11.437], [3.601, 1.968, 11.709], [1.313, 0.942, 12.462], [5.418, 0.354, 12.603], [2.607, 7.237, 12.538], [3.48, 4.441, 12.539], [0.212, 3.918, 12.561], [6.09, 9.269, 12.718], [1.862, 10.523, 12.779], [6.911, 6.5, 12.806], [0.466, 8.254, 13.951], [6.834, 1.878, 13.937], [3.885, 9.257, 13.966], [7.614, 10.75, 13.98], [1.506, 5.52, 14.003], [4.877, 6.87, 14.01], [2.344, 2.581, 14.024], [5.839, 4.198, 14.05], [3.317, 0.167, 14.086], [0.792, 0.654, 15.219], [5.444, 11.436, 15.336], [7.298, 6.168, 15.387], [0.152, 3.501, 15.412], [4.63, 2.053, 15.4], [3.545, 4.753, 15.422], [6.255, 8.806, 15.456], [2.659, 7.458, 15.458], [1.95, 10.18, 15.482], [5.891, 4.123, 16.767], [4.96, 6.767, 16.811], [0.494, 8.153, 16.834], [2.311, 2.727, 16.815], [3.208, 0.112, 16.93], [4.095, 9.461, 16.939], [6.794, 1.436, 16.891], [7.646, 10.769, 16.921], [1.415, 5.449, 16.964], [0.077, 3.436, 18.243], [4.56, 2.12, 18.243], [0.977, 0.758, 18.239], [7.192, 6.118, 18.235], [3.666, 4.764, 18.244], [6.312, 8.773, 18.278], [2.751, 7.455, 18.263], [5.44, 11.481, 18.264], [1.854, 10.129, 18.286], [5.887, 4.112, 19.7], [2.31, 2.768, 19.694], [6.776, 1.435, 19.709], [4.975, 6.779, 19.706], [1.416, 5.443, 19.716], [4.095, 9.467, 19.726], [0.521, 8.114, 19.708], [3.207, 0.105, 19.718], [7.656, 10.793, 19.722], [3.645, 4.77, 21.109], [0.078, 3.435, 21.115], [4.54, 2.106, 21.117], [2.755, 7.454, 21.119], [7.21, 6.111, 21.11], [1.86, 10.127, 21.131], [6.321, 8.784, 21.128], [0.968, 0.758, 21.121], [5.433, 11.471, 21.129], [5.874, 4.112, 22.528], [2.306, 2.763, 22.526], [6.769, 1.441, 22.534], [4.986, 6.783, 22.525], [1.418, 5.445, 22.524], [4.099, 9.47, 22.538], [0.531, 8.119, 22.533], [3.203, 0.098, 22.538], [7.663, 10.794, 22.54], [3.637, 4.77, 23.961], [0.072, 3.447, 23.974], [4.542, 2.1, 23.986], [2.768, 7.461, 23.964], [7.217, 6.116, 23.963], [1.863, 10.135, 23.99], [6.334, 8.786, 23.976], [0.952, 0.759, 23.983], [5.452, 11.478, 23.985]]}, "structure_relaxed_in_r2scan": {"lattice_angstrom": [[8.028, 0.0, 0.0], [0.0, 12.041, 0.0], [1.172, 2.105, 39.51]], "species": ["Ta", "Ta", "Ta", "Ta", "Ta", "Ta", "Ta", "Ta", "Ta", "Pd", "Pd", "Pd", "Pd", "Pd", "Pd", "Pd", "Pd", "Pd", "Pd", "Pd", "Pd", "Pd", "Pd", "Pd", "Pd", "Pd", "Pd", "Al", "Al", "Al", "Al", "Al", "Al", "Pd", "Pd", "As", "As", "As", "As", "As", "As", "Al", "Al", "Al", "Al", "Al", "Al", "As", "As", "As", "As", "As", "As", "Al", "Al", "Al", "Al", "Al", "Al", "As", "As", "As", "As", "As", "As", "Al", "Al", "Al", "Al", "Al", "Al", "As", "As", "As", "As", "As", "As", "Al", "Al", "Al", "Al", "Al", "Al", "As", "As", "As", "As", "As", "As", "Al", "Al", "Al", "Al", "Al", "Al", "As", "As", "As", "As", "As", "As", "Al", "Al", "Al", "Al", "Al", "Al", "As", "As", "As", "As", "As", "As", "Al", "Al", "Al", "Al", "Al", "Al", "As", "As", "As", "As", "As", "As", "Al", "Pd", "Pd", "Pd", "Pd", "Pd", "Pd", "Al", "Pd", "Al", "Al", "Al", "Al", "Pd", "Pd", "Pd", "Al", "Pd", "Pd", "Pd", "Pd", "Pd", "Pd", "Pd", "Pd", "Pd", "Ta", "Ta", "Ta", "Ta", "Ta", "Ta", "Ta", "Ta", "Ta", "Pd", "Pd", "Pd", "Pd", "Pd", "Pd", "Pd", "Pd", "Pd", "Pd", "Pd", "Pd", "Pd", "Pd", "Pd", "Pd", "Pd", "Pd", "Ta", "Ta", "Ta", "Ta", "Ta", "Ta", "Ta", "Ta", "Ta", "Pd", "Pd", "Pd", "Pd", "Pd", "Pd", "Pd", "Pd", "Pd", "Pd", "Pd", "Pd", "Pd", "Pd", "Pd", "Pd", "Pd", "Pd"], "cartesian_positions_angstrom": [[2.033, 10.031, -14.198], [1.114, 0.675, -14.16], [2.954, 7.347, -14.153], [0.241, 3.397, -14.119], [3.825, 4.624, -14.117], [7.423, 6.062, -14.069], [6.489, 8.691, -14.043], [4.675, 1.962, -14.077], [5.607, 11.374, -14.048], [5.124, 6.594, -12.748], [1.663, 5.404, -12.752], [2.404, 2.619, -12.756], [6.975, 1.425, -12.751], [4.133, 9.371, -12.721], [-0.066, 10.696, -12.72], [6.049, 4.011, -12.716], [0.846, 8.102, -12.649], [3.22, 11.963, -12.657], [6.403, 8.633, -11.38], [7.433, 6.024, -11.338], [5.686, 11.433, -11.379], [4.661, 1.998, -11.346], [3.744, 4.55, -11.21], [0.324, 3.471, -11.211], [3.15, 7.344, -11.075], [0.922, 0.68, -11.067], [2.027, 10.025, -10.602], [4.43, 9.564, -10.152], [2.456, 2.327, -10.166], [5.3, 6.16, -10.138], [6.792, 1.864, -10.141], [1.61, 5.709, -10.162], [7.653, 10.505, -10.148], [3.823, 0.013, -9.568], [0.211, 8.02, -9.549], [2.447, 8.123, -8.81], [6.027, 4.01, -8.774], [1.595, 11.922, -8.797], [6.178, 12.029, -8.614], [5.878, 8.04, -8.607], [2.013, 4.012, -8.435], [4.01, 12.055, -7.17], [7.93, 4.038, -7.171], [4.121, 3.986, -7.17], [8.031, 8.014, -7.157], [7.991, -0.018, -6.979], [4.059, 8.044, -6.976], [4.012, 1.996, -5.708], [4.023, 5.978, -5.681], [4.008, 10.093, -5.677], [8.02, 2.047, -5.682], [8.031, 6.028, -5.706], [8.034, 9.979, -5.672], [6.021, 10.034, -4.257], [6.021, 2.007, -4.257], [6.021, 6.021, -4.257], [2.007, 10.034, -4.257], [2.007, 2.007, -4.257], [2.007, 6.021, -4.257], [6.021, 0.0, -2.838], [6.021, 4.014, -2.838], [6.021, 8.028, -2.838], [2.007, 12.041, -2.838], [2.007, 4.014, -2.838], [2.007, 8.028, -2.838], [0.0, 8.028, -1.419], [0.0, 0.0, -1.419], [0.0, 4.014, -1.419], [4.014, 8.028, -1.419], [4.014, 0.0, -1.419], [4.014, 4.014, -1.419], [0.0, 10.034, 0.0], [0.0, 2.007, 0.0], [0.0, 6.021, 0.0], [4.014, 10.034, 0.0], [4.014, 2.007, 0.0], [4.014, 6.021, 0.0], [2.007, 6.021, 1.419], [2.007, 10.034, 1.419], [2.007, 2.007, 1.419], [6.021, 6.021, 1.419], [6.021, 10.034, 1.419], [6.021, 2.007, 1.419], [2.007, 8.028, 2.838], [2.007, 0.0, 2.838], [2.007, 4.014, 2.838], [6.021, 8.028, 2.838], [6.021, 0.0, 2.838], [6.021, 4.014, 2.838], [4.014, 4.014, 4.257], [4.014, 8.028, 4.257], [4.014, 0.0, 4.257], [8.028, 4.014, 4.257], [8.028, 8.028, 4.257], [8.028, 0.0, 4.257], [4.025, 6.007, 5.682], [3.998, 10.034, 5.644], [4.015, 2.015, 5.669], [8.029, 6.009, 5.698], [8.017, 10.041, 5.671], [8.033, 2.014, 5.691], [5.988, 10.038, 7.065], [2.007, 10.048, 7.076], [6.012, 2.047, 7.106], [2.024, 5.972, 7.116], [2.025, 1.998, 7.114], [6.017, 6.002, 7.136], [5.848, 0.016, 8.453], [2.086, 8.03, 8.452], [6.034, 8.047, 8.493], [1.949, -0.01, 8.533], [2.072, 3.967, 8.588], [6.034, 4.01, 8.62], [7.858, 11.952, 9.802], [0.071, 8.047, 9.826], [4.039, 8.097, 9.962], [0.058, 3.969, 10.017], [3.919, 0.076, 10.033], [4.046, 4.059, 10.12], [7.953, 10.009, 11.25], [0.667, 6.108, 11.235], [7.361, 1.792, 11.325], [4.686, 6.232, 11.417], [4.043, 10.087, 11.424], [3.644, 1.915, 11.694], [1.334, 0.963, 12.463], [5.505, 0.299, 12.706], [2.549, 7.213, 12.54], [3.506, 4.374, 12.533], [0.245, 3.923, 12.561], [6.086, 9.284, 12.741], [1.849, 10.551, 12.765], [6.947, 6.565, 12.862], [0.468, 8.315, 13.993], [6.875, 1.909, 13.915], [3.815, 9.19, 13.897], [7.596, 10.808, 13.963], [1.523, 5.523, 14.007], [4.868, 6.849, 14.002], [2.357, 2.56, 14.05], [5.861, 4.211, 14.062], [3.38, 0.148, 14.038], [0.819, 0.67, 15.23], [5.442, 11.455, 15.408], [7.314, 6.177, 15.394], [0.158, 3.496, 15.424], [4.65, 2.061, 15.404], [3.534, 4.752, 15.425], [6.234, 8.82, 15.448], [2.647, 7.464, 15.467], [1.98, 10.207, 15.473], [5.896, 4.135, 16.762], [4.955, 6.764, 16.796], [0.495, 8.176, 16.825], [2.318, 2.744, 16.828], [3.211, 0.139, 16.918], [4.103, 9.473, 16.934], [6.801, 1.418, 16.873], [7.668, 10.777, 16.912], [1.409, 5.454, 16.97], [0.078, 3.437, 18.229], [4.575, 2.128, 18.238], [0.983, 0.759, 18.231], [7.189, 6.119, 18.229], [3.665, 4.772, 18.24], [6.313, 8.775, 18.26], [2.758, 7.457, 18.252], [5.436, 11.479, 18.251], [1.865, 10.133, 18.276], [5.893, 4.115, 19.709], [2.317, 2.764, 19.7], [6.787, 1.435, 19.7], [4.98, 6.78, 19.717], [1.417, 5.444, 19.71], [4.097, 9.464, 19.723], [0.521, 8.117, 19.709], [3.213, 0.106, 19.715], [7.656, 10.793, 19.713], [3.65, 4.777, 21.116], [0.087, 3.44, 21.124], [4.549, 2.111, 21.118], [2.761, 7.456, 21.128], [7.215, 6.115, 21.13], [1.863, 10.128, 21.139], [6.327, 8.787, 21.133], [0.97, 0.755, 21.125], [5.442, 11.477, 21.137], [5.877, 4.11, 22.522], [2.308, 2.761, 22.524], [6.774, 1.441, 22.52], [4.988, 6.782, 22.532], [1.422, 5.448, 22.526], [4.106, 9.47, 22.535], [0.534, 8.122, 22.528], [3.208, 0.098, 22.532], [7.664, 10.794, 22.53], [3.64, 4.768, 23.968], [0.066, 3.454, 23.984], [4.549, 2.098, 23.993], [2.77, 7.463, 23.973], [7.22, 6.115, 23.975], [1.862, 10.136, 24.0], [6.346, 8.778, 23.99], [0.952, 0.761, 23.993], [5.46, 11.476, 23.997]]}}, {"contact_face": "(010)", "contact_strains_percent": [0.8, -1.5], "area_angstrom2": 48.3, "formula": "Al23As24Pd27Ta13", "electron_barrier_eV": 0.58, "hole_barrier_eV": 1.41, "interface_energy_J_per_m2": 0.95, "k_mesh": [6, 4, 1], "largest_force_eV_per_angstrom": 0.065, "relaxation_settled": true, "thickest_mixed_layer_angstrom": 0.0, "contact_atoms": 40, "contact_atoms_over_3.6_angstrom_from_the_semiconductors": 23, "structure_from_the_learned_potential": {"lattice_angstrom": [[4.014, 4.014, 0.0], [-8.028, 4.014, 0.0], [0.002, -0.007, 34.816]], "species": ["Pd", "Pd", "Pd", "Pd", "Ta", "Ta", "Ta", "Ta", "Pd", "Pd", "Pd", "Pd", "As", "As", "As", "Al", "Al", "Al", "As", "As", "As", "Al", "Al", "Al", "As", "As", "As", "Al", "Al", "Al", "As", "As", "As", "Al", "Al", "Al", "As", "As", "As", "Al", "Al", "Al", "As", "As", "As", "Al", "Al", "Al", "As", "As", "As", "Al", "Al", "Al", "As", "As", "As", "Pd", "Al", "Al", "Pd", "Pd", "Ta", "Pd", "Pd", "Pd", "Pd", "Ta", "Ta", "Ta", "Ta", "Pd", "Pd", "Pd", "Pd", "Ta", "Ta", "Pd", "Pd", "Pd", "Pd", "Ta", "Ta", "Pd", "Pd", "Pd", "Pd"], "cartesian_positions_angstrom": [[-3.992, 5.988, -14.943], [-0.014, 2.035, -14.945], [-6.017, 4.016, -14.92], [2.01, 4.006, -14.92], [-2.007, 4.009, -14.909], [0.001, 6.016, -14.876], [-4.011, 8.024, -13.137], [-6.016, 6.015, -13.068], [-1.981, 1.973, -12.942], [-2.026, 6.047, -12.939], [0.012, 3.974, -12.92], [-4.016, 4.044, -12.92], [0.001, 6.014, -11.458], [-4.112, 6.13, -11.284], [0.1, 1.894, -11.285], [-2.007, 6.024, -10.002], [-2.005, 2.003, -10.004], [-6.021, 6.022, -9.764], [-2.006, 4.014, -8.598], [1.996, 4.071, -8.498], [-6.011, 3.958, -8.499], [-0.026, 4.028, -7.105], [-3.988, 4.0, -7.106], [4.014, 4.014, -7.077], [-4.014, 6.009, -5.693], [0.001, 2.018, -5.692], [-4.014, 2.007, -5.685], [-2.007, 2.007, -4.257], [-2.007, 6.021, -4.257], [2.007, 2.007, -4.257], [-2.007, 4.014, -2.838], [-6.021, 4.014, -2.838], [2.007, 4.014, -2.838], [0.0, 0.0, -1.419], [0.0, 4.014, -1.419], [-4.014, 4.014, -1.419], [0.0, 2.007, 0.0], [-4.014, 2.007, 0.0], [-4.014, 6.021, 0.0], [-2.007, 6.021, 1.419], [2.007, 2.007, 1.419], [-2.007, 2.007, 1.419], [-6.021, 4.014, 2.838], [2.007, 4.014, 2.838], [-2.007, 4.014, 2.838], [0.0, 4.014, 4.257], [-4.014, 4.014, 4.257], [0.0, 0.0, 4.257], [-4.012, 2.006, 5.679], [-4.042, 6.013, 5.698], [0.031, 2.013, 5.698], [-2.012, 5.984, 7.053], [-1.999, 2.042, 7.053], [-6.019, 6.021, 7.161], [-6.185, 3.943, 8.525], [2.164, 4.081, 8.525], [-2.005, 4.011, 8.524], [-6.01, 6.012, 10.042], [0.072, 3.941, 10.168], [-4.083, 4.081, 10.173], [-1.803, 5.977, 10.23], [-2.209, 2.043, 10.235], [-4.016, 8.024, 10.41], [-0.026, 2.045, 12.042], [-3.981, 5.976, 12.046], [-5.983, 4.012, 12.147], [1.972, 4.006, 12.148], [-2.004, 4.01, 12.237], [0.001, 6.017, 12.296], [-4.012, 8.022, 14.075], [-6.019, 6.015, 14.1], [-3.994, 4.019, 14.135], [-2.028, 6.032, 14.117], [-1.978, 1.988, 14.116], [-0.012, 4.001, 14.135], [0.003, 6.014, 16.033], [-2.004, 4.007, 16.056], [0.018, 1.981, 16.047], [2.026, 3.996, 16.037], [-6.032, 4.021, 16.038], [-4.024, 6.036, 16.047], [-4.011, 8.019, 17.956], [-6.018, 6.012, 17.954], [-3.995, 3.986, 17.959], [-1.981, 6.002, 17.97], [-2.024, 2.01, 17.97], [-0.01, 4.028, 17.96]]}, "structure_relaxed_in_r2scan": {"lattice_angstrom": [[4.014, 4.014, 0.0], [-8.028, 4.014, 0.0], [0.001, 0.001, 34.825]], "species": ["Pd", "Pd", "Pd", "Pd", "Ta", "Ta", "Ta", "Ta", "Pd", "Pd", "Pd", "Pd", "As", "As", "As", "Al", "Al", "Al", "As", "As", "As", "Al", "Al", "Al", "As", "As", "As", "Al", "Al", "Al", "As", "As", "As", "Al", "Al", "Al", "As", "As", "As", "Al", "Al", "Al", "As", "As", "As", "Al", "Al", "Al", "As", "As", "As", "Al", "Al", "Al", "As", "As", "As", "Pd", "Al", "Al", "Pd", "Pd", "Ta", "Pd", "Pd", "Pd", "Pd", "Ta", "Ta", "Ta", "Ta", "Pd", "Pd", "Pd", "Pd", "Ta", "Ta", "Pd", "Pd", "Pd", "Pd", "Ta", "Ta", "Pd", "Pd", "Pd", "Pd"], "cartesian_positions_angstrom": [[-4.002, 5.999, -14.943], [-0.01, 2.019, -14.944], [-6.019, 4.024, -14.921], [2.007, 3.994, -14.921], [-2.006, 4.009, -14.904], [0.0, 6.016, -14.881], [-4.013, 8.023, -13.126], [-6.02, 6.016, -13.072], [-1.976, 1.994, -12.957], [-2.037, 6.024, -12.956], [0.029, 3.96, -12.916], [-4.04, 4.058, -12.916], [0.0, 6.016, -11.454], [-4.093, 6.12, -11.267], [0.078, 1.899, -11.268], [-1.99, 6.028, -9.991], [-2.024, 1.995, -9.991], [-6.022, 6.019, -9.778], [-2.007, 4.011, -8.576], [1.998, 4.06, -8.487], [-6.013, 3.963, -8.488], [-0.024, 4.023, -7.107], [-3.991, 4.002, -7.107], [4.014, 4.012, -7.081], [-4.014, 6.009, -5.679], [0.0, 2.016, -5.679], [-4.014, 2.006, -5.673], [-2.007, 2.007, -4.257], [-2.007, 6.021, -4.257], [2.007, 2.007, -4.257], [-2.007, 4.014, -2.838], [-6.021, 4.014, -2.838], [2.007, 4.014, -2.838], [0.0, 0.0, -1.419], [0.0, 4.014, -1.419], [-4.014, 4.014, -1.419], [0.0, 2.007, 0.0], [-4.014, 2.007, 0.0], [-4.014, 6.021, 0.0], [-2.007, 6.021, 1.419], [2.007, 2.007, 1.419], [-2.007, 2.007, 1.419], [-6.021, 4.014, 2.838], [2.007, 4.014, 2.838], [-2.007, 4.014, 2.838], [0.0, 4.014, 4.257], [-4.014, 4.014, 4.257], [0.0, 0.0, 4.257], [-4.013, 2.007, 5.676], [-4.028, 6.014, 5.679], [0.016, 2.013, 5.679], [-2.01, 5.999, 7.07], [-2.002, 2.026, 7.07], [-6.02, 6.02, 7.122], [-6.18, 3.981, 8.502], [2.162, 4.044, 8.504], [-2.007, 4.012, 8.505], [-6.014, 6.016, 10.12], [0.097, 3.969, 10.154], [-4.109, 4.055, 10.155], [-1.828, 5.986, 10.214], [-2.181, 2.038, 10.216], [-4.014, 8.025, 10.416], [-0.037, 2.037, 12.041], [-3.973, 5.986, 12.044], [-5.973, 4.016, 12.161], [1.962, 4.006, 12.16], [-2.005, 4.012, 12.187], [0.001, 6.018, 12.329], [-4.012, 8.025, 14.089], [-6.019, 6.018, 14.087], [-3.981, 4.023, 14.132], [-2.026, 6.018, 14.092], [-1.984, 2.003, 14.091], [-0.029, 3.997, 14.131], [0.002, 6.017, 16.042], [-2.005, 4.01, 16.065], [0.014, 1.984, 16.051], [2.018, 3.998, 16.03], [-6.029, 4.023, 16.03], [-4.024, 6.037, 16.05], [-4.012, 8.024, 17.954], [-6.019, 6.017, 17.958], [-3.995, 3.99, 17.971], [-1.989, 6.007, 17.977], [-2.021, 2.013, 17.977], [-0.015, 4.031, 17.972]]}}], "notes_on_the_results": {"notes": ["in 3 of its 4 cells the two crystals have mixed, so the interface isn't abrupt: the barrier there is that of the mixed layer found, and not of the contact's own crystal and face, and the interface energy includes the heat of that reaction, as far as this thin cell and short search let it go", "the search could add or remove atoms at the chemical potentials given, as if from a reservoir, and the interface energy includes what that gained; had the two crystals been their only source, with pure elements left over, the same cells would give 1.41 J/m², or less if those elements reacted in turn"]}, "run_times": ["structure search with the learned potential PET-MAD, 6 runs (87 to 205 atoms): 514 to 857 s each on 16 vCPUs (AMD EPYC, Intel Xeon).", "r²SCAN relaxation in our DFT code, 4 runs (87 to 205 atoms): 127 to 309 s each on 16 vCPUs (AMD EPYC, Intel Xeon).", "r²SCAN single point in our DFT code (130 atoms): 763 s on 16 vCPUs (Intel Xeon).", "r²SCAN single point in our DFT code, 2 runs (87 to 144 atoms): 158 to 249 s each on 16 vCPUs (AMD EPYC, Intel Xeon).", "r²SCAN single point in our DFT code (205 atoms): 364 s on 60 vCPUs (AMD EPYC)."]}